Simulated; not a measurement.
{"series": "Te on Sb in AlSb", "what_changes": "the dopant's concentration, and with it the shape of its ordered array", "about": "These values are gathered from the members' own records, and the series may have further members that aren't given here. A pair of members is compared in the methods that have both. The methods disagree on it if two put it in opposite orders, each by more than any stated margin, and it's otherwise too close to tell if one is within that margin. Signs are counted likewise. A percentage is null where the mean size is within the margin. Agreement between methods doesn't show that they're right.", "quantities": [{"quantity": "free electrons for each dopant, with holes negative", "methods_and_checks": ["Plane-wave PAW calculations in VASP 6.6.1 (our patched build) of ordered supercells with the undoped lattice, on r²SCAN's structures (with rVV10 in a layered host), with no spin–orbit coupling. Our own script unfolds their bands onto the host's."], "members": [{"member": "1.56% of the Sb sites (2.7×10²⁰ cm⁻³)", "r²SCAN": 1.0, "TASK": 1.0, "LAK": 1.0}, {"member": "3.12% of the Sb sites (5.4×10²⁰ cm⁻³)", "HSE06": 1.0, "r²SCAN": 1.0, "TASK": 1.0, "LAK": 1.0}, {"member": "6.25% of the Sb sites (1.1×10²¹ cm⁻³)", "HSE06": 1.0, "r²SCAN": 1.0, "TASK": 1.0, "LAK": 1.0}], "agreement": {"margin": 0.15, "all methods": {"on_each_member's_sign": {"agree": 3, "disagree": 0}, "on_each_pair's_order": {"agree": 0, "disagree": 0, "too_close_to_tell": 3}}, "TASK against r²SCAN": {"on_each_member's_sign": {"agree": 3, "disagree": 0}, "on_each_pair's_order": {"agree": 0, "disagree": 0, "too_close_to_tell": 3}, "mean_difference": 0.0, "mean_absolute_difference_as_percent_of_the_mean_size": 0.0, "mean_absolute_difference_in_changes_between_members_as_percent_of_their_mean_size": null}, "LAK against r²SCAN": {"on_each_member's_sign": {"agree": 3, "disagree": 0}, "on_each_pair's_order": {"agree": 0, "disagree": 0, "too_close_to_tell": 3}, "mean_difference": 0.0, "mean_absolute_difference_as_percent_of_the_mean_size": 0.0, "mean_absolute_difference_in_changes_between_members_as_percent_of_their_mean_size": null}, "HSE06 against r²SCAN": {"on_each_member's_sign": {"agree": 2, "disagree": 0}, "on_each_pair's_order": {"agree": 0, "disagree": 0, "too_close_to_tell": 1}, "mean_difference": 0.0, "mean_absolute_difference_as_percent_of_the_mean_size": 0.0, "mean_absolute_difference_in_changes_between_members_as_percent_of_their_mean_size": null}}}, {"quantity": "the change in the gap between the host's band edges, at the undoped lattice, in eV", "methods_and_checks": ["Plane-wave PAW calculations in VASP 6.6.1 (our patched build) of ordered supercells with the undoped lattice, on r²SCAN's structures (with rVV10 in a layered host), with no spin–orbit coupling. Our own script unfolds their bands onto the host's. None of these functionals has the carriers' dynamical screening, which narrows a real doped crystal's gap, and only the hybrid has part of their exchange. The gap's narrowing by carriers missed our check: for Si in β-Ga₂O₃ and Zn in GaAs, HSE06 gave only about 12% of that inferred from measurements, and the meta-GGAs about 5%. For 11 isovalent dopants in tetrahedral hosts and In₂O₃, HSE06's change of gap, with the lattice free, always had the measured sign, and a median error of 0.02 eV, or 18% (15 to 34% in the meta-GGAs). It missed our check on the differences between one host's dopants. The array's shape matters. For 147 dopants in two shapes of cell, scaled to one concentration, r²SCAN's change of gap differed by a median of 0.012 eV (28% of it), and for one in ten by over 0.04 eV, or more than its own size. The edges are the host's own, at Γ and at 0.88 of the way from Γ to X, and each is the mean of any states that the dopant splits, at one k-point of the cell. Its own states, a split-off one or another valley may lie further into the gap."], "members": [{"member": "1.56% of the Sb sites (2.7×10²⁰ cm⁻³)", "r²SCAN": -0.009, "TASK": -0.026, "LAK": -0.008}, {"member": "3.12% of the Sb sites (5.4×10²⁰ cm⁻³)", "HSE06": -0.008, "r²SCAN": 0.002, "TASK": -0.025, "LAK": 0.004}, {"member": "6.25% of the Sb sites (1.1×10²¹ cm⁻³)", "HSE06": -0.008, "r²SCAN": 0.017, "TASK": -0.035, "LAK": 0.024}], "agreement": {"margin": 0.01, "all methods": {"on_each_member's_sign": {"agree": 0, "disagree": 1, "too_close_to_tell": 2}, "on_each_pair's_order": {"agree": 0, "disagree": 0, "too_close_to_tell": 3}}, "TASK against r²SCAN": {"on_each_member's_sign": {"agree": 0, "disagree": 1, "too_close_to_tell": 2}, "on_each_pair's_order": {"agree": 0, "disagree": 0, "too_close_to_tell": 3}, "mean_difference": -0.032, "mean_absolute_difference_as_percent_of_the_mean_size": null, "mean_absolute_difference_in_changes_between_members_as_percent_of_their_mean_size": 134.6}, "LAK against r²SCAN": {"on_each_member's_sign": {"agree": 1, "disagree": 0, "too_close_to_tell": 2}, "on_each_pair's_order": {"agree": 3, "disagree": 0}, "mean_difference": 0.00333, "mean_absolute_difference_as_percent_of_the_mean_size": null, "mean_absolute_difference_in_changes_between_members_as_percent_of_their_mean_size": 23.1}, "HSE06 against r²SCAN": {"on_each_member's_sign": {"agree": 0, "disagree": 0, "too_close_to_tell": 2}, "on_each_pair's_order": {"agree": 0, "disagree": 0, "too_close_to_tell": 1}, "mean_difference": -0.0175, "mean_absolute_difference_as_percent_of_the_mean_size": null, "mean_absolute_difference_in_changes_between_members_as_percent_of_their_mean_size": 100.0}}}, {"quantity": "the change in the gap once the lattice is free, in eV", "methods_and_checks": ["Plane-wave PAW calculations in VASP 6.6.1 (our patched build) of ordered supercells with the undoped lattice, on r²SCAN's structures (with rVV10 in a layered host), with no spin–orbit coupling. Our own script unfolds their bands onto the host's. None of these functionals has the carriers' dynamical screening, which narrows a real doped crystal's gap, and only the hybrid has part of their exchange. The gap's narrowing by carriers missed our check: for Si in β-Ga₂O₃ and Zn in GaAs, HSE06 gave only about 12% of that inferred from measurements, and the meta-GGAs about 5%. For 11 isovalent dopants in tetrahedral hosts and In₂O₃, HSE06's change of gap, with the lattice free, always had the measured sign, and a median error of 0.02 eV, or 18% (15 to 34% in the meta-GGAs). It missed our check on the differences between one host's dopants. The array's shape matters. For 147 dopants in two shapes of cell, scaled to one concentration, r²SCAN's change of gap differed by a median of 0.012 eV (28% of it), and for one in ten by over 0.04 eV, or more than its own size. The edges are the host's own, at Γ and at 0.88 of the way from Γ to X, and each is the mean of any states that the dopant splits, at one k-point of the cell. Its own states, a split-off one or another valley may lie further into the gap. To that is added the undoped host's change of gap, in r²SCAN, under the strain that would free the doped cell."], "members": [{"member": "1.56% of the Sb sites (2.7×10²⁰ cm⁻³)", "r²SCAN": -0.009, "TASK": -0.026, "LAK": -0.008}, {"member": "3.12% of the Sb sites (5.4×10²⁰ cm⁻³)", "HSE06": -0.008, "r²SCAN": 0.002, "TASK": -0.026, "LAK": 0.004}, {"member": "6.25% of the Sb sites (1.1×10²¹ cm⁻³)", "HSE06": -0.008, "r²SCAN": 0.018, "TASK": -0.035, "LAK": 0.024}], "agreement": {"margin": 0.01, "all methods": {"on_each_member's_sign": {"agree": 0, "disagree": 1, "too_close_to_tell": 2}, "on_each_pair's_order": {"agree": 0, "disagree": 0, "too_close_to_tell": 3}}, "TASK against r²SCAN": {"on_each_member's_sign": {"agree": 0, "disagree": 1, "too_close_to_tell": 2}, "on_each_pair's_order": {"agree": 0, "disagree": 0, "too_close_to_tell": 3}, "mean_difference": -0.0327, "mean_absolute_difference_as_percent_of_the_mean_size": null, "mean_absolute_difference_in_changes_between_members_as_percent_of_their_mean_size": 133.3}, "LAK against r²SCAN": {"on_each_member's_sign": {"agree": 1, "disagree": 0, "too_close_to_tell": 2}, "on_each_pair's_order": {"agree": 3, "disagree": 0}, "mean_difference": 0.003, "mean_absolute_difference_as_percent_of_the_mean_size": null, "mean_absolute_difference_in_changes_between_members_as_percent_of_their_mean_size": 18.5}, "HSE06 against r²SCAN": {"on_each_member's_sign": {"agree": 0, "disagree": 0, "too_close_to_tell": 2}, "on_each_pair's_order": {"agree": 0, "disagree": 0, "too_close_to_tell": 1}, "mean_difference": -0.018, "mean_absolute_difference_as_percent_of_the_mean_size": null, "mean_absolute_difference_in_changes_between_members_as_percent_of_their_mean_size": 100.0}}}, {"quantity": "the Fermi level's depth into the conduction band, in eV", "methods_and_checks": ["Plane-wave PAW calculations in VASP 6.6.1 (our patched build) of ordered supercells with the undoped lattice, on r²SCAN's structures (with rVV10 in a layered host), with no spin–orbit coupling. Our own script unfolds their bands onto the host's. The rise of the absorption edge, or of the Fermi level over the valence edge, missed our check: for 10 donors in oxides and GaN, HSE06's was always above the measured one, by a median of 0.24 eV, or 82%, and the meta-GGAs' by 0.23 to 0.29 eV. It had the right order in 39 of the 41 pairs of one lab's samples that differ by over 0.05 eV. Between two shapes of cell, for 120 donors and acceptors in r²SCAN, the dopant's effect on the Fermi level differed by a median of 0.006 eV (2% of its depth), and for one in ten by over 0.04 eV (9%). Its effect on the mass differed by under 4% of the mass for nine in ten."], "members": [{"member": "1.56% of the Sb sites (2.7×10²⁰ cm⁻³)", "r²SCAN": 0.112, "TASK": 0.114, "LAK": 0.109}, {"member": "3.12% of the Sb sites (5.4×10²⁰ cm⁻³)", "HSE06": 0.19, "r²SCAN": 0.181, "TASK": 0.195, "LAK": 0.173}, {"member": "6.25% of the Sb sites (1.1×10²¹ cm⁻³)", "HSE06": 0.274, "r²SCAN": 0.261, "TASK": 0.297, "LAK": 0.24}], "agreement": {"margin": 0.03, "all methods": {"on_each_member's_sign": {"agree": 3, "disagree": 0}, "on_each_pair's_order": {"agree": 3, "disagree": 0}}, "TASK against r²SCAN": {"on_each_member's_sign": {"agree": 3, "disagree": 0}, "on_each_pair's_order": {"agree": 3, "disagree": 0}, "mean_difference": 0.0173, "mean_absolute_difference_as_percent_of_the_mean_size": 9.4, "mean_absolute_difference_in_changes_between_members_as_percent_of_their_mean_size": 22.8}, "LAK against r²SCAN": {"on_each_member's_sign": {"agree": 3, "disagree": 0}, "on_each_pair's_order": {"agree": 3, "disagree": 0}, "mean_difference": -0.0107, "mean_absolute_difference_as_percent_of_the_mean_size": 5.8, "mean_absolute_difference_in_changes_between_members_as_percent_of_their_mean_size": 12.1}, "HSE06 against r²SCAN": {"on_each_member's_sign": {"agree": 2, "disagree": 0}, "on_each_pair's_order": {"agree": 1, "disagree": 0}, "mean_difference": 0.011, "mean_absolute_difference_as_percent_of_the_mean_size": 5.0, "mean_absolute_difference_in_changes_between_members_as_percent_of_their_mean_size": 5.0}}}, {"quantity": "the electrons' optical mass, in free electron masses", "methods_and_checks": ["Plane-wave PAW calculations in VASP 6.6.1 (our patched build) of ordered supercells with the undoped lattice, on r²SCAN's structures (with rVV10 in a layered host), with no spin–orbit coupling. Our own script unfolds their bands onto the host's. The masses missed our check against measured plasma energies: for 10 pairs of host and dopant, HSE06's median error was 32%, and the meta-GGAs' 19 to 34%. In HSE06, Mo in In₂O₃ got no mass, and counts as a miss. P in Ge was within 1%, Sn in In₂O₃ about 10% too light, C in GaAs 45% too heavy, and Nb in SrTiO₃ 65% too light. Two labs' masses for Al in ZnO themselves differ by a factor of 1.8. Between two shapes of cell, for 120 donors and acceptors in r²SCAN, the dopant's effect on the Fermi level differed by a median of 0.006 eV (2% of its depth), and for one in ten by over 0.04 eV (9%). Its effect on the mass differed by under 4% of the mass for nine in ten."], "members": [{"member": "1.56% of the Sb sites (2.7×10²⁰ cm⁻³)", "r²SCAN": 0.39, "TASK": 0.379, "LAK": 0.383}, {"member": "3.12% of the Sb sites (5.4×10²⁰ cm⁻³)", "HSE06": 0.405, "r²SCAN": 0.418, "TASK": 0.405, "LAK": 0.425}, {"member": "6.25% of the Sb sites (1.1×10²¹ cm⁻³)", "HSE06": 0.387, "r²SCAN": 0.42, "TASK": 0.429, "LAK": 0.421}], "agreement": {"margin": 0.03, "all methods": {"on_each_member's_sign": {"agree": 3, "disagree": 0}, "on_each_pair's_order": {"agree": 0, "disagree": 0, "too_close_to_tell": 3}}, "TASK against r²SCAN": {"on_each_member's_sign": {"agree": 3, "disagree": 0}, "on_each_pair's_order": {"agree": 0, "disagree": 0, "too_close_to_tell": 3}, "mean_difference": -0.005, "mean_absolute_difference_as_percent_of_the_mean_size": 2.7, "mean_absolute_difference_in_changes_between_members_as_percent_of_their_mean_size": null}, "LAK against r²SCAN": {"on_each_member's_sign": {"agree": 3, "disagree": 0}, "on_each_pair's_order": {"agree": 0, "disagree": 0, "too_close_to_tell": 3}, "mean_difference": 0.000333, "mean_absolute_difference_as_percent_of_the_mean_size": 1.2, "mean_absolute_difference_in_changes_between_members_as_percent_of_their_mean_size": null}, "HSE06 against r²SCAN": {"on_each_member's_sign": {"agree": 2, "disagree": 0}, "on_each_pair's_order": {"agree": 0, "disagree": 0, "too_close_to_tell": 1}, "mean_difference": -0.023, "mean_absolute_difference_as_percent_of_the_mean_size": 5.5, "mean_absolute_difference_in_changes_between_members_as_percent_of_their_mean_size": null}}}, {"quantity": "the electrons' optical mass over that of the undoped host's rigid bands with as many, less one, in %", "methods_and_checks": ["Plane-wave PAW calculations in VASP 6.6.1 (our patched build) of ordered supercells with the undoped lattice, on r²SCAN's structures (with rVV10 in a layered host), with no spin–orbit coupling. Our own script unfolds their bands onto the host's. Between two shapes of cell, for 120 donors and acceptors in r²SCAN, the dopant's effect on the Fermi level differed by a median of 0.006 eV (2% of its depth), and for one in ten by over 0.04 eV (9%). Its effect on the mass differed by under 4% of the mass for nine in ten."], "members": [{"member": "1.56% of the Sb sites (2.7×10²⁰ cm⁻³)", "r²SCAN": 1.0, "TASK": 1.0, "LAK": 2.0}, {"member": "3.12% of the Sb sites (5.4×10²⁰ cm⁻³)", "HSE06": 1.0, "r²SCAN": 2.0, "TASK": 1.0, "LAK": 3.0}, {"member": "6.25% of the Sb sites (1.1×10²¹ cm⁻³)", "HSE06": 1.0, "r²SCAN": 2.0, "TASK": 2.0, "LAK": 2.0}], "agreement": {"margin": 8.0, "all methods": {"on_each_member's_sign": {"agree": 0, "disagree": 0, "too_close_to_tell": 3}, "on_each_pair's_order": {"agree": 0, "disagree": 0, "too_close_to_tell": 3}}, "TASK against r²SCAN": {"on_each_member's_sign": {"agree": 0, "disagree": 0, "too_close_to_tell": 3}, "on_each_pair's_order": {"agree": 0, "disagree": 0, "too_close_to_tell": 3}, "mean_difference": -0.333, "mean_absolute_difference_as_percent_of_the_mean_size": null, "mean_absolute_difference_in_changes_between_members_as_percent_of_their_mean_size": null}, "LAK against r²SCAN": {"on_each_member's_sign": {"agree": 0, "disagree": 0, "too_close_to_tell": 3}, "on_each_pair's_order": {"agree": 0, "disagree": 0, "too_close_to_tell": 3}, "mean_difference": 0.667, "mean_absolute_difference_as_percent_of_the_mean_size": null, "mean_absolute_difference_in_changes_between_members_as_percent_of_their_mean_size": null}, "HSE06 against r²SCAN": {"on_each_member's_sign": {"agree": 0, "disagree": 0, "too_close_to_tell": 2}, "on_each_pair's_order": {"agree": 0, "disagree": 0, "too_close_to_tell": 1}, "mean_difference": -1.0, "mean_absolute_difference_as_percent_of_the_mean_size": null, "mean_absolute_difference_in_changes_between_members_as_percent_of_their_mean_size": null}}}, {"quantity": "the lattice's mean linear strain over the dopants' density, in Å³", "methods_and_checks": [{"for": ["1.56% of the Sb sites (2.7×10²⁰ cm⁻³)"], "about": "r²SCAN in VASP 6.6.1 (our patched build): the stress of an ordered supercell, relaxed at the undoped lattice, over the host's stiffness. Against measured lattices, for 17 dopants in Si, Ge, diamond, GaAs, GaSb and two oxides, the median error in the strain over the dopants' density was 0.25 Å³, or 9%, with every sign right, which passed our check. In those oxides, Nb's in SrTiO₃ was 1% too large, and Sn's in In₂O₃ 37% too small. It has no layered host."}, {"for": ["3.12% of the Sb sites (5.4×10²⁰ cm⁻³)", "6.25% of the Sb sites (1.1×10²¹ cm⁻³)"], "about": "r²SCAN in VASP 6.6.1 (our patched build): the stress of an ordered supercell, relaxed at the undoped lattice, over the host's stiffness. Against measured lattices, for 17 dopants in Si, Ge, diamond, GaAs, GaSb and two oxides, the median error in the strain over the dopants' density was 0.25 Å³, or 9%, with every sign right, which passed our check. In those oxides, Nb's in SrTiO₃ was 1% too large, and Sn's in In₂O₃ 37% too small. It has no layered host. "}], "members": [{"member": "1.56% of the Sb sites (2.7×10²⁰ cm⁻³)", "r²SCAN": -0.24}, {"member": "3.12% of the Sb sites (5.4×10²⁰ cm⁻³)", "r²SCAN": -0.18}, {"member": "6.25% of the Sb sites (1.1×10²¹ cm⁻³)", "r²SCAN": 0.04}]}]}